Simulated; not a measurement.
{"material": "Pnma NiGe(101) on Pnma Ni₂Ge(100)", "family": "joints between two conductors", "design": {"substrate": "Ni2Ge", "film": "NiGe", "fit": 1}, "method": "One abrupt interface between two stoichiometric slabs in vacuum, at 0 K, with the film strained to the substrate. Indices are on the axes of each space group's standard setting. Each crystal was relaxed beforehand in r²SCAN+rVV10 in VASP. The learned potential PET-MAD ranked its faces and endings, and with D3 chose the arrangement, and but for magnetic metals and some other magnets set the film's thinning and inner displacements and each slab's far face, which DFT holds as they are. r²SCAN+rVV10 in our DFT code (PAW, 480 eV, dipole correction) relaxed up to 6 Å on each side of the interface, and the same atoms of each slab alone, for up to three pairs of endings. The values are those of the pair with the highest work of separation less the cost of its two cuts, which is the potential's less what the bare slabs gain in DFT.", "check_against_measurements": {"summary": "The works were compared with published values for 30 pairs. The 6 pairs of solid elements, whose values rest on estimated surface energies, were 0.27 J/m² off (root mean square), but the 24 of a metal on a carbide, nitride or boride, mostly measured as liquid drops and then raised by 28% (the median by which the solid metals' calculated surface energies exceed their liquids' measured surface tensions), were 1.3 J/m² too high on average, and their differences hardly beat predicting none (1.15 against 1.26 J/m²). The work functions of 41 faces, nearly all of elements, were 0.31 eV off, and 0.11 eV too low on average. Works between other compounds, and the distance, are unchecked. About a fifth of the library was added after this comparison: most of its magnets, ordered alloys and semimetals, every crystal of over 24 atoms, and those with Pr, Nd or a noble gas.", "properties": {"work of separation": {"bar": "missed, with an error in a change of 1.18 J/m², against a bar of 0.45 and 1.44 for predicting no change", "least_change_taken_as_resolved": "1.45 J/m²"}, "contact potential": {"bar": "missed, with an error in a change of 0.41 eV, against a bar of 0.30 and 0.82 for predicting no change", "least_change_taken_as_resolved": "0.45 eV"}}}, "warnings": ["Nothing tests how far the two crystals would react in time, or whether this interface could be grown. Other faces, endings or oxygen contents can give very different values."], "substrate": {"formula": "Ni2Ge", "space_group": "Pnma", "lattice_lengths_A": [5.055, 3.787, 7.165], "face": "(100)", "cells_in_the_ending": 1, "outer_planes_before_relaxing": "Ni, NiGe at 0.7 Å, NiGe at 1.3 Å, Ni at 2.1 Å", "on_the_relaxed_bare_face": "each element's outermost atom lies at a depth of 0.0 Å for Ni and 0.4 Å for Ge", "bare_work_function_eV": 4.84}, "film": {"formula": "NiGe", "space_group": "Pnma", "lattice_lengths_A": [5.315, 3.426, 5.777], "face": "(101)", "cells_in_the_ending": 1, "outer_planes_before_relaxing": "Ni₂Ge, Ge at 0.8 Å, Ge at 1.6 Å, Ni₂Ge at 2.4 Å", "on_the_relaxed_bare_face": "each element's outermost atom lies at a depth of 0.0 Å for Ge and 0.1 Å for Ni", "note": "The lattice lengths are the unstrained crystal's, and the bare levels the strained film's.", "bare_work_function_eV": 4.64}, "fit": "2 cells of NiGe(101) on 2 of Ni₂Ge(100), with [010] along [001], in 54.3 Å² and 108 atoms; the film is strained by +4.6% and −3.5% in the plane and −1.4% along its normal", "values": {"work_of_separation_J_per_m2": 2.92, "shortest_distance_across_A": 2.31, "contact_potential_eV": -0.2}, "standard_errors": {"work_of_separation_J_per_m2": 0.13, "contact_potential_eV": 0.15, "shortest_distance_across_A": 0.01}, "definitions": {"work_of_separation_J_per_m2": "The energy to part the interface into two relaxed slabs, with the film still strained.", "shortest_distance_across_A": "The shortest distance between an atom of the substrate and one of the film.", "contact_potential_eV": "The film's work function less the substrate's, on the bare faces that join.", "standard_errors": "Rough allowances for tied endings, a field in a slab, charge in r²SCAN's bands or a semimetal's gap on the k-mesh. They aren't statistical, and leave out the method's own error."}, "search": ["the learned potential PET-MAD, with D3's dispersion, relaxed 30 placings of 2 pairs of endings, and has a work of separation of 3.06 J/m² for this one", "Ni₂Ge ends, before relaxing and in one cell of its face, in Ni, NiGe at 0.7 Å, NiGe at 1.3 Å, Ni at 2.1 Å", "NiGe ends, before relaxing and in one cell of its face, in Ni₂Ge, Ge at 0.8 Å, Ge at 1.6 Å, Ni₂Ge at 2.4 Å"], "other_endings": ["in the same DFT with NiGe ending in Ge, Ni₂Ge at 0.8 Å, Ni₂Ge at 2.3 Å, which ranks 0.08 J/m² behind: contact potential +0.11 eV and work of separation 2.66 J/m², with a bare work function of 4.95 eV for NiGe and Ge–Ni nearest across (its joined cell's furthest atom, of Ge, moved 0.55 Å)", "another pair of endings ties with the first, in this ranking or in the potential's alone, so its values could have come first"], "bonding": "shortest distance across 2.31 Å (Ge–Ni, the film's atom first); contacts within 1.17 times their covalent radii and 0.7 Å of both atoms' shortest: Ge–Ni 11.1 per nm² at 2.31–2.76 Å, Ni–Ge 11.1 per nm² at 2.40–2.75 Å, Ni–Ni 22.1 per nm² at 2.47–2.84 Å, Ge–Ge 3.7 per nm² at 2.50–2.72 Å", "structure": {"cell_A": [[0.0, 7.165, 0.0], [-7.573, 0.0, 0.0], [0.0, 0.0, 38.4]], "symbols": "Ni Ni Ge Ge Ni Ni Ni Ni Ge Ge Ni Ni Ni Ni Ge Ge Ni Ni Ni Ni Ge Ge Ni Ni Ni Ni Ge Ge Ni Ni Ni Ni Ge Ge Ni Ni Ni Ni Ge Ge Ni Ni Ni Ni Ge Ge Ni Ni Ni Ni Ge Ge Ni Ni Ni Ni Ge Ge Ni Ni Ni Ni Ge Ge Ge Ge Ni Ni Ni Ni Ge Ge Ge Ge Ni Ni Ni Ni Ge Ge Ge Ge Ni Ni Ni Ni Ge Ge Ge Ge Ni Ni Ni Ni Ge Ge Ge Ge Ni Ni Ni Ni Ge Ge Ge Ge Ni Ni", "substrate_atoms": 60, "positions_from_the_learned_potential_A": [[-2.84, 4.96, 7.67], [-2.84, 0.34, 8.35], [-2.84, 2.66, 8.14], [-0.94, 6.24, 8.13], [-0.94, 3.95, 8.88], [-0.94, 1.53, 9.46], [-2.84, 5.56, 10.01], [-2.84, 3.07, 10.54], [-2.84, 0.72, 10.71], [-0.94, 4.36, 11.15], [-0.94, 6.69, 11.38], [-0.95, 2.03, 12.0], [-2.84, 5.1, 12.48], [-2.84, 0.43, 13.08], [-2.84, 2.77, 13.28], [-0.95, 6.35, 13.68], [-0.95, 4.01, 13.87], [-0.93, 1.51, 14.5], [-2.85, 5.61, 14.96], [-2.84, 3.12, 15.62], [-2.85, 0.77, 15.73], [-0.93, 4.37, 16.21], [-0.94, 6.71, 16.38], [-0.91, 2.04, 16.96], [-2.88, 5.11, 17.47], [-2.84, 0.42, 18.03], [-2.87, 2.77, 18.3], [-1.04, 6.3, 18.71], [-0.94, 4.02, 18.69], [-1.07, 1.58, 19.4], [-6.63, 4.96, 7.67], [-6.62, 0.34, 8.35], [-6.62, 2.66, 8.14], [-4.73, 6.24, 8.13], [-4.73, 3.95, 8.88], [-4.73, 1.53, 9.46], [-6.62, 5.56, 10.01], [-6.63, 3.07, 10.54], [-6.62, 0.72, 10.71], [-4.73, 4.36, 11.15], [-4.73, 6.69, 11.38], [-4.73, 2.03, 12.0], [-6.63, 5.1, 12.48], [-6.63, 0.43, 13.08], [-6.63, 2.77, 13.28], [-4.73, 6.35, 13.68], [-4.73, 4.01, 13.87], [-4.75, 1.51, 14.51], [-6.62, 5.64, 14.99], [-6.62, 3.12, 15.57], [-6.61, 0.78, 15.87], [-4.75, 4.35, 16.22], [-4.73, 6.69, 16.47], [-4.77, 2.05, 17.01], [-6.59, 5.08, 17.54], [-6.6, 0.34, 18.24], [-6.61, 2.65, 18.5], [-4.64, 6.31, 18.87], [-4.77, 4.0, 18.94], [-4.55, 1.5, 19.53], [-5.92, 5.34, 30.58], [-2.17, 3.55, 30.5], [-0.65, 5.34, 30.73], [-3.66, 5.34, 29.99], [-5.77, 3.55, 29.16], [-1.18, 3.55, 28.42], [-7.23, 5.34, 28.33], [-3.51, 3.55, 28.28], [-1.83, 5.34, 26.88], [-5.7, 3.55, 26.82], [-4.14, 5.34, 26.81], [-7.12, 5.34, 26.03], [-1.7, 3.56, 25.32], [-4.66, 3.58, 24.54], [-3.11, 5.35, 24.47], [-6.97, 3.57, 24.48], [-5.29, 5.32, 22.96], [-1.61, 3.57, 23.0], [-0.01, 5.32, 22.92], [-3.02, 5.32, 22.08], [-5.12, 3.61, 21.26], [-0.54, 3.54, 20.9], [-6.62, 5.39, 20.33], [-2.83, 3.41, 20.6], [-5.92, 1.76, 30.58], [-2.17, 7.13, 30.5], [-0.65, 1.76, 30.73], [-3.66, 1.76, 29.99], [-5.77, 7.13, 29.16], [-1.18, 7.13, 28.42], [-7.23, 1.76, 28.33], [-3.51, 7.13, 28.28], [-1.83, 1.76, 26.88], [-5.7, 7.13, 26.82], [-4.14, 1.76, 26.81], [-7.12, 1.76, 26.03], [-1.7, 7.13, 25.34], [-4.68, 7.12, 24.53], [-3.13, 1.75, 24.52], [-6.97, 7.12, 24.47], [-5.28, 1.81, 23.04], [-1.61, 7.1, 23.03], [-0.04, 1.78, 23.04], [-3.01, 1.73, 22.19], [-5.14, 7.14, 21.41], [-0.49, 7.15, 21.0], [-6.58, 1.77, 20.86], [-2.82, 7.16, 20.61]], "relaxed_positions_A": [[-2.84, 4.96, 7.67], [-2.84, 0.34, 8.35], [-2.84, 2.66, 8.14], [-0.94, 6.24, 8.13], [-0.94, 3.95, 8.88], [-0.94, 1.53, 9.46], [-2.84, 5.56, 10.01], [-2.84, 3.07, 10.54], [-2.84, 0.72, 10.71], [-0.94, 4.36, 11.15], [-0.94, 6.69, 11.38], [-0.95, 2.03, 12.0], [-2.84, 5.1, 12.48], [-2.84, 0.43, 13.08], [-2.84, 2.77, 13.28], [-0.95, 6.35, 13.68], [-0.95, 4.01, 13.87], [-0.92, 1.48, 14.53], [-2.84, 5.66, 14.97], [-2.85, 3.15, 15.6], [-2.85, 0.79, 15.78], [-0.92, 4.38, 16.22], [-0.95, 6.72, 16.45], [-0.9, 2.1, 16.99], [-2.88, 5.1, 17.47], [-2.84, 0.44, 18.06], [-2.86, 2.8, 18.34], [-1.06, 6.32, 18.77], [-0.94, 4.04, 18.74], [-1.09, 1.59, 19.45], [-6.63, 4.96, 7.67], [-6.62, 0.34, 8.35], [-6.62, 2.66, 8.14], [-4.73, 6.24, 8.13], [-4.73, 3.95, 8.88], [-4.73, 1.53, 9.46], [-6.62, 5.56, 10.01], [-6.63, 3.07, 10.54], [-6.62, 0.72, 10.71], [-4.73, 4.36, 11.15], [-4.73, 6.69, 11.38], [-4.73, 2.03, 12.0], [-6.63, 5.1, 12.48], [-6.63, 0.43, 13.08], [-6.63, 2.77, 13.28], [-4.73, 6.35, 13.68], [-4.73, 4.01, 13.87], [-4.76, 1.47, 14.55], [-6.62, 5.71, 15.01], [-6.62, 3.15, 15.56], [-6.62, 0.81, 15.96], [-4.76, 4.39, 16.21], [-4.73, 6.72, 16.52], [-4.78, 2.13, 17.05], [-6.59, 5.07, 17.57], [-6.6, 0.35, 18.33], [-6.61, 2.67, 18.56], [-4.62, 6.33, 18.9], [-4.75, 4.03, 18.99], [-4.51, 1.52, 19.57], [-5.94, 5.33, 30.65], [-2.19, 3.54, 30.57], [-0.67, 5.33, 30.8], [-3.68, 5.33, 30.06], [-5.79, 3.54, 29.23], [-1.2, 3.54, 28.49], [-7.25, 5.33, 28.41], [-3.53, 3.54, 28.35], [-1.85, 5.33, 26.95], [-5.71, 3.54, 26.89], [-4.16, 5.33, 26.88], [-7.14, 5.33, 26.1], [-1.68, 3.54, 25.39], [-4.65, 3.55, 24.62], [-3.1, 5.33, 24.52], [-6.95, 3.55, 24.54], [-5.3, 5.31, 23.04], [-1.63, 3.56, 23.06], [-0.02, 5.31, 22.95], [-3.05, 5.32, 22.13], [-5.14, 3.57, 21.3], [-0.51, 3.52, 20.95], [-6.61, 5.38, 20.37], [-2.82, 3.45, 20.64], [-5.94, 1.75, 30.65], [-2.19, 7.12, 30.57], [-0.67, 1.75, 30.8], [-3.68, 1.75, 30.06], [-5.79, 7.12, 29.23], [-1.2, 7.12, 28.49], [-7.25, 1.75, 28.41], [-3.53, 7.12, 28.35], [-1.85, 1.75, 26.95], [-5.71, 7.12, 26.89], [-4.16, 1.75, 26.88], [-7.14, 1.75, 26.1], [-1.68, 7.12, 25.4], [-4.67, 7.11, 24.61], [-3.12, 1.75, 24.54], [-6.96, 7.11, 24.53], [-5.3, 1.78, 23.1], [-1.63, 7.09, 23.1], [-0.06, 1.76, 23.08], [-3.05, 1.74, 22.19], [-5.14, 7.11, 21.45], [-0.49, 7.14, 21.07], [-6.58, 1.73, 20.9], [-2.81, 7.15, 20.65]], "largest_force_eV_per_A": 0.018}, "run_times": ["structure search with the learned potential PET-MAD and D3 (108 atoms): 197 s on 16 vCPUs (AMD EPYC).", "r²SCAN+rVV10 relaxation of a slab in our DFT code, 5 runs (48 to 108 atoms): 53 to 242 s each on 16 vCPUs (AMD EPYC, Intel Xeon).", "r²SCAN+rVV10 single point of a slab in our DFT code, 5 runs (48 to 108 atoms): 65 to 310 s each on 16 vCPUs (AMD EPYC, Intel Xeon)."]}